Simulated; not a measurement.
{"kind": "a ferroelectric domain wall's energy and its barrier to moving", "material": "GaN", "phase": "wurtzite (P6₃mc), whose non-polar parent has flat hexagonal layers. That phase is assumed, and needn't be the stable one, nor switch in practice", "condition": "a bulk crystal strained across its polar axis, by −3% in both directions, with c relaxed, as in a film", "wall": "180° wall on (11-20), the armchair inversion boundary", "method": "Plane-wave PAW DFT at 0 K, with no applied field and no zero-point energy, in our DFT code, whose builds are named with the runs below. The main method is r²SCAN+rVV10, on whose forces the structures were relaxed. The periodic cell has 60 sites and two walls, and is 23 Å long. Its first two vectors are the single domain's, and its third was free, under that domain's own stress, so that the energies are enthalpies. The two domains were joined at a plane and relaxed, from 3 starts. The learned potential PET-MAD then relaxed 15 shaken or shifted copies of one wall, and found no other low form that passed our tests. The step is a climbing elastic band of 7 images, on which one wall moves by 1.54 Å to its next like place, everywhere at once. PET-MAD relaxed 4 starting paths, and DFT 1 of them, with steps that the potential proposed. All that was done again in r²SCAN and PBEsol, each from its own relaxed crystal. The values in LDA and HSE06 are single points on the main method's structures, stretched to each one's own lattice, which tend to agree better than separate relaxations would. Our DFT code's energies are on a 4×4×1 k-mesh through Γ, where the relaxations had it shifted, at a cutoff of 540 eV (510 in HSE06). Its search for lower electronic states was on for each of those points, which were closed shells, without spin. A real wall moves far more easily, by small nuclei and with the help of heat.", "numerical_checks": "In a few early wurtzites and PbTiO₃, VASP's wall energies and barriers on the same structures lay within 3% of these. In 19 walls a search three times as wide changed no energy by over 0.1%, and lowered no barrier by over 3.4 mJ/m² (7%). In short cells of 17 wurtzites and PbTiO₃ the RPA's wall energies lay 3 to 14% over r²SCAN's, and its barriers within 9%. In AgI, CuI and CuBr its energies were 25 to 290% higher, and its barriers up to 41%. In nine fluorites its energies lay within 3%, but for the Pbca wall's, which were about 10 mJ/m² (35 to 71%) lower, and its barriers were up to 54% higher. In longer cells GaN's values moved by under 1%, and the energy and barrier of PbTiO₃'s 90° wall by 1.5 and 11%.", "series": ["The 180° wall on (11-20), the armchair inversion boundary, in bulk GaN that is strained across its polar axis, changing the biaxial strain"], "lab_check": "No measured barrier or binding energy was found, nor any directly measured wall energy, so those are unchecked. The main method met five of six marks on walls' structure and gap, which were set beforehand. At GaN's (10-10) wall one domain's Ga layers lie 7.5 pm along c from the other's N layers, against a measured 8 ± 1 (7% less), and the wall expands by 4.7 pm, against 0 ± 4, which is the miss (1.7% of the planes' spacing; Labat et al., doi:10.1021/acsnano.5b03857). That plane is lower than (11-20), as is seen. The gap there is unchanged within 0.4%, where luminescence suggests a fall of 0.55% (arXiv:1607.04036). That met its mark only barely, so small changes of a gap shouldn't be trusted. In GaN with 31% Sc, the steps between facing columns are 2% larger for the metals, and 15% smaller for N, than those imaged in a film that its authors modelled at that share (arXiv:2312.08645).", "wall_energy_mJ_per_m2": {"r²SCAN+rVV10": 476.5, "r²SCAN": 447.0, "PBEsol": 444.7, "LDA": 485.5, "HSE06": 431.7}, "barrier_to_one_step_mJ_per_m2": {"r²SCAN+rVV10": 407.4, "r²SCAN": 401.7, "PBEsol": 391.4, "LDA": 418.0, "HSE06": 403.9}, "agreement": "The methods agree on the sign of the wall's energy, and span 11% of the largest value. The methods agree on the sign of the barrier, and span 6% of the largest value.", "frame": "The wall lies in the xy plane, with the domain A above it and B below, and a step moves it upwards, so that B grows. From the non-polar parent, A's cations are shifted against its anions towards +x, and B's towards −x, and at a 90° wall both towards +z as well. A row is a line of atoms along x.", "in_r²SCAN+rVV10": {"single_domain": {"lattice_Å": {"a": 3.082, "c": 5.251}, "tensile_stress_GPa": {"a": -15.1, "c": 0.0}, "change_of_polarisation_as_the_wall_passes_by_Berry_phases_µC_per_cm2": 294.6}, "expansion_across_the_wall_pm": 5, "offset_of_A's_cation_lattice_from_B's_along_x_and_y_pm": [76, 0], "rows_across_the_wall": {"columns": "element, height above the wall (Å), shift along x (Å) from the middle of its three anions in the basal plane and the two along c", "rows": ["Ga -5.4 -0.689", "Ga -5.4 -0.689", "Ga -3.9 -0.692", "Ga -3.9 -0.692", "Ga -2.3 -0.697", "Ga -2.3 -0.697", "Ga -0.8 -0.546", "Ga -0.8 -0.546", "Ga 0.8 0.546", "Ga 0.8 0.546", "Ga 2.3 0.697", "Ga 2.3 0.697", "Ga 3.9 0.692", "Ga 3.9 0.692", "Ga 5.4 0.690", "Ga 5.4 0.690"]}, "bonds_and_charges": {"about": "An ion's neighbours are the counter-ions within 1.27 times the mean of its three shortest bonds.", "in_a_domain": {"Ga": {"ions_by_number_of_neighbours": {"4": 2}, "shortest_mean_longest_bond_Å": [1.908, 1.915, 1.936], "least_and_most_Bader_charge": [1.68, 1.68]}, "N": {"least_and_most_Bader_charge": [-1.68, -1.68]}}, "within_2.9_Å_of_the_wall": {"Ga": {"ions_by_number_of_neighbours": {"4": 8}, "shortest_mean_longest_bond_Å": [1.868, 1.906, 1.959], "least_and_most_Bader_charge": [1.69, 1.69]}, "N": {"least_and_most_Bader_charge": [-1.7, -1.68]}}, "the_same_at_the_top_of_the_step": {"Ga": {"ions_by_number_of_neighbours": {"3": 1, "4": 7}, "shortest_mean_longest_bond_Å": [1.847, 1.901, 2.037], "least_and_most_Bader_charge": [1.65, 1.7]}, "N": {"least_and_most_Bader_charge": [-1.72, -1.68]}}}, "step": {"wall's_area_in_the_cell_Å2": 28.0, "images'_energies_meV": [0, 248, 597, 713, 616, 713, 596, 248, 0], "share_of_the_step's_dipole_by_formal_charges": [0.0, 0.11, 0.23, 0.34, 0.5, 0.66, 0.77, 0.89, 1.0], "furthest_move": "Ga, by 0.73 Å", "order": "The cell's 2 moving rows go one after another.", "field_that_would_tilt_every_image_below_the_start_to_first_order_MV_per_cm": 32.0}}, "in_r²SCAN": {"lattice_Å": {"a": 3.088, "c": 5.26}, "tensile_stress_GPa": {"a": -15.0, "c": 0.0}, "change_of_polarisation_as_the_wall_passes_by_Berry_phases_µC_per_cm2": 292.7}, "in_PBEsol": {"lattice_Å": {"a": 3.087, "c": 5.262}, "tensile_stress_GPa": {"a": -14.3, "c": 0.0}, "change_of_polarisation_as_the_wall_passes_by_Berry_phases_µC_per_cm2": 293.4}, "band_edges": {"about": "On the k-mesh, with the potentials lined up in the middles of the domains.", "r²SCAN+rVV10": {"gap_of_a_single_domain_eV": 2.442, "gap_of_the_cell_with_walls_eV": 2.547, "shifts_of_its_valence_and_conduction_edges_eV": [-0.03, 0.08]}, "HSE06": {"gap_of_a_single_domain_eV": 3.331, "gap_of_the_cell_with_walls_eV": 3.443, "shifts_of_its_valence_and_conduction_edges_eV": [-0.03, 0.08]}}, "structure_in_r²SCAN+rVV10": {"about": "The atoms within 5.5 Å of the plane where the domains were joined, in Å.", "cell": [[5.251, 0.0, 0.0], [0.0, 5.338, 0.0], [0.0, 2.669, 23.22]], "atoms": ["Ga -0.386 4.358 -5.416", "Ga 2.240 0.803 -5.416", "N 0.304 0.801 -5.416", "N 2.929 4.360 -5.416", "Ga -0.387 1.692 -3.877", "Ga 2.239 3.469 -3.877", "N 0.304 3.470 -3.875", "N 2.929 1.691 -3.875", "Ga -0.390 4.364 -2.332", "Ga 2.236 0.797 -2.332", "N 0.311 0.794 -2.338", "N 2.937 4.367 -2.338", "Ga -0.365 1.715 -0.828", "Ga 2.260 3.446 -0.828", "N 0.301 3.460 -0.826", "N 2.927 1.701 -0.826", "Ga 0.357 4.384 0.836", "Ga 2.982 0.777 0.836", "N -0.309 0.791 0.833", "N 2.316 4.370 0.833", "Ga 0.381 1.695 2.339", "Ga 3.007 3.466 2.339", "N -0.319 3.463 2.345", "N 2.306 1.698 2.345", "Ga 0.379 4.361 3.884", "Ga 3.004 0.800 3.884", "N -0.312 0.802 3.882", "N 2.314 4.359 3.882", "Ga 0.377 1.690 5.423", "Ga 3.003 3.471 5.423", "N -0.312 3.470 5.423", "N 2.313 1.691 5.423"]}, "run_times": ["r²SCAN+rVV10 relaxation of the unit cell in our DFT code, with starts or steps proposed by the learned potential PET-MAD, and its Berry phases, 2 runs (4 atoms): 25 to 33 s each on 8 vCPUs (AMD EPYC).", "r²SCAN+rVV10 relaxations and elastic bands of a clean wall in our DFT code, with starts or steps proposed by the learned potential PET-MAD (60 atoms): 541 s on 8 vCPUs (AMD EPYC).", "r²SCAN+rVV10 single points in our DFT code, with a search for lower electronic states (60 atoms): 69 s on 8 vCPUs (AMD EPYC).", "LDA relaxation of the unit cell in our DFT code, with starts or steps proposed by the learned potential PET-MAD, and its Berry phases, 2 runs (4 atoms): 28 to 48 s each on 8 vCPUs (AMD EPYC).", "LDA single points in our DFT code, with a search for lower electronic states (60 atoms): 44 s on 8 vCPUs (AMD EPYC).", "HSE06 relaxation of the unit cell in our DFT code, with starts or steps proposed by the learned potential PET-MAD, 2 runs (4 atoms): 26 to 28 s each on 8 vCPUs (AMD EPYC).", "HSE06 single points in our DFT code, with a search for lower electronic states (60 atoms): 35 s on one H200.", "r²SCAN relaxation of the unit cell in our DFT code, with starts or steps proposed by the learned potential PET-MAD, and its Berry phases, 2 runs (4 atoms): 25 to 29 s each on 8 vCPUs (AMD EPYC).", "r²SCAN relaxations and elastic bands of a clean wall in our DFT code, with starts or steps proposed by the learned potential PET-MAD (60 atoms): 525 s on 8 vCPUs (AMD EPYC).", "r²SCAN single points in our DFT code, with a search for lower electronic states (60 atoms): 59 s on 8 vCPUs (AMD EPYC).", "PBEsol relaxation of the unit cell in our DFT code, with starts or steps proposed by the learned potential PET-MAD, and its Berry phases, 2 runs (4 atoms): 22 to 30 s each on 8 vCPUs (AMD EPYC).", "PBEsol relaxations and elastic bands of a clean wall in our DFT code, with starts or steps proposed by the learned potential PET-MAD (60 atoms): 712 s on 8 vCPUs (AMD EPYC).", "PBEsol single points in our DFT code, with a search for lower electronic states (60 atoms): 40 s on 8 vCPUs (AMD EPYC)."]}